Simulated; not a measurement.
{"material": "amorphous Ta₀.₉Al₀.₁O₁.₇₅N₀.₄₄ on Si", "family": "amorphous insulators on silicon, germanium and other cubic channels", "design": {"channel": "Si", "host": "Ta", "guest": "Al", "share": 0.1, "nitrogen": 0.2}, "what": "one cell of amorphous Ta₀.₉Al₀.₁O₁.₇₅N₀.₄₄", "formula": "Al3Ta29N14O56", "method": "Quenched from the melt with the learned potential PET-MAD, which also gave the vibrations, and relaxed with its cell in r²SCAN (our DFT code). The gap with vibrations is from one snapshot, so its difference from the gap at rest is noisy. A gap is at Γ. It passes over one filled level for every 20 anions, and up to as many empty ones that are spread over fewer than ten atoms. The optical permittivity is from r²SCAN in VASP.", "check_against_measurements": {"summary": "This method failed its check, against internal photoemission from one group on 12 channels and photoemission from seven groups on silicon. Between channels, a change in the insulator's conduction edge over the channel's valence edge was 0.68 eV off (root mean square), where 0.5 was allowed and predicting no change gives 0.70. A change of insulator was 0.69 eV off for electrons, against 0.64, and 0.87 for holes, against 0.92. Without silica, both were about twice as far off as predicting no change. Against internal photoemission, the conduction edges of insulators other than silica lay 0.5 eV too low on silicon, on average, and 0.5 eV too high on germanium. Barriers for holes were 0.7 eV too high on average, and Al₂O₃'s and HfO₂'s on silicon 0.9 to 2.3 eV too high. Nine of the alloy channels weren't compared, SiGe among them. The channel's gap, which the barrier for electrons subtracts, is unchecked, as are the density, the permittivity and the bonds.", "properties": {}}, "caveats": ["By our own rule, a cell is partly crystallised if its cations' strongest Bragg peak is over half a perfect crystal's. Glassy ones have 0.15 to 0.4 of it, and some lie between.", "The hybrid's gaps of these glasses can miss those of real films by about 2 eV either way. Silica's is 9.9 eV against a measured 8.9 (Afanas'ev and Stesmans, 2000)."], "quench_ps": 13.8, "partly_crystallised": false, "density_g_cm3": 7.06, "optical_permittivity_zz": 4.47, "gap_ev": {"r2scan": 3.184, "hse06": 4.026, "dielectric_dependent_pbe0": 4.573, "dielectric_dependent_pbe0_with_vibrations": 4.323}, "cations": {"Al": {"anions_around": 4.0, "median_bond_angstrom": 1.752}, "Ta": {"anions_around": 5.414, "median_bond_angstrom": 1.973}}, "largest_force_left_ev_angstrom": 0.039, "structure_from_learned_potential": {"lattice_angstrom": [[11.528, 0.0, 0.0], [0.0, 11.528, 0.0], [0.0, 0.0, 11.528]], "sites_fractional": [["O", 0.3587, 0.4504, 0.4519], ["Ta", 0.7948, 0.6558, 0.7982], ["Ta", 0.2146, 0.1645, 0.4412], ["Ta", 0.7913, 0.3686, 0.22], ["O", 0.7431, 0.7102, 0.1185], ["O", 0.2163, 0.3928, 0.2329], ["O", 0.4757, 0.0833, 0.7806], ["Ta", 0.5836, 0.0318, 0.0919], ["Ta", 0.4598, 0.2144, 0.8986], ["O", 0.9417, 0.0649, 0.9361], ["O", 0.3782, 0.5837, 0.6592], ["N", 0.4468, 0.8648, 0.6595], ["Ta", 0.0678, 0.5798, 0.9481], ["Ta", 0.9757, 0.8491, 0.3912], ["O", 0.9156, 0.0123, 0.7144], ["O", 0.837, 0.8161, 0.8597], ["O", 0.7027, 0.7508, 0.3449], ["O", 0.1652, 0.4651, 0.0172], ["Ta", 0.9951, 0.6029, 0.5742], ["O", 0.7195, 0.0064, 0.9874], ["Ta", 0.058, 0.3603, 0.2863], ["Al", 0.7649, 0.5908, 0.03], ["O", 0.0433, 0.4759, 0.82], ["O", 0.1435, 0.6992, 0.8758], ["N", 0.2603, 0.66, 0.2707], ["O", 0.1503, 0.5406, 0.5904], ["O", 0.3623, 0.797, 0.8978], ["O", 0.4285, 0.4286, 0.2037], ["O", 0.2343, 0.9972, 0.4238], ["Ta", 0.2091, 0.2285, 0.7206], ["N", 0.895, 0.3437, 0.3761], ["O", 0.669, 0.9546, 0.2316], ["Ta", 0.5436, 0.99, 0.3638], ["N", 0.3139, 0.7855, 0.4866], ["O", 0.0431, 0.5224, 0.3387], ["N", 0.5464, 0.3117, 0.7976], ["N", 0.7477, 0.2151, 0.25], ["Ta", 0.7135, 0.7713, 0.5037], ["O", 0.6779, 0.4098, 0.5646], ["O", 0.0596, 0.7165, 0.4701], ["N", 0.297, 0.8724, 0.1336], ["O", 0.8415, 0.6156, 0.4867], ["Ta", 0.6554, 0.2929, 0.6808], ["O", 0.1837, 0.9459, 0.9163], ["O", 0.7184, 0.4759, 0.3293], ["O", 0.2329, 0.0977, 0.6152], ["Ta", 0.8884, 0.1619, 0.3302], ["O", 0.3328, 0.2295, 0.3584], ["O", 0.2822, 0.176, 0.8521], ["Al", 0.2245, 0.8219, 0.8365], ["O", 0.2117, 0.3001, 0.5506], ["N", 0.6996, 0.9855, 0.7306], ["Ta", 0.4061, 0.765, 0.0507], ["N", 0.4683, 0.8594, 0.3208], ["O", 0.2944, 0.371, 0.7348], ["O", 0.4049, 0.0643, 0.0167], ["O", 0.0669, 0.6436, 0.111], ["N", 0.6524, 0.9307, 0.5075], ["O", 0.0533, 0.2534, 0.7396], ["Ta", 0.8031, 0.4533, 0.4688], ["N", 0.0777, 0.2054, 0.359], ["O", 0.9278, 0.2973, 0.938], ["O", 0.1467, 0.1295, 0.0796], ["O", 0.7513, 0.4521, 0.085], ["O", 0.681, 0.6302, 0.907], ["Ta", 0.9877, 0.1729, 0.0484], ["Ta", 0.6265, 0.7829, 0.1974], ["Ta", 0.3225, 0.4533, 0.0803], ["Ta", 0.8113, 0.0014, 0.591], ["N", 0.5388, 0.8726, 0.0628], ["O", 0.8273, 0.1272, 0.4851], ["Ta", 0.2963, 0.8117, 0.3096], ["O", 0.5643, 0.6787, 0.5039], ["O", 0.7149, 0.7093, 0.6683], ["Ta", 0.818, 0.974, 0.8589], ["O", 0.6037, 0.1657, 0.5985], ["Ta", 0.2861, 0.4603, 0.5956], ["O", 0.2112, 0.8701, 0.6929], ["O", 0.9352, 0.4447, 0.5877], ["Ta", 0.2561, 0.0088, 0.041], ["O", 0.9299, 0.7479, 0.2795], ["O", 0.5786, 0.1795, 0.0043], ["Ta", 0.3017, 0.9336, 0.5749], ["N", 0.9616, 0.3209, 0.161], ["O", 0.5037, 0.6814, 0.1683], ["O", 0.8125, 0.4845, 0.7795], ["O", 0.8043, 0.2528, 0.731], ["O", 0.5056, 0.0893, 0.2364], ["O", 0.1283, 0.8395, 0.3054], ["Ta", 0.091, 0.6637, 0.266], ["O", 0.3642, 0.5966, 0.0234], ["O", 0.9192, 0.0961, 0.1673], ["O", 0.4448, 0.0312, 0.5059], ["Ta", 0.4329, 0.7185, 0.5818], ["Ta", 0.9261, 0.3613, 0.7918], ["Al", 0.3495, 0.3776, 0.319], ["N", 0.8683, 0.8553, 0.5263], ["O", 0.3803, 0.3374, 0.9856], ["O", 0.9527, 0.6712, 0.7076], ["O", 0.953, 0.0023, 0.355], ["O", 0.9018, 0.6077, 0.9536], ["Ta", 0.5495, 0.0093, 0.6582]]}, "structure_after_r2scan": {"lattice_angstrom": [[11.501, -0.107, -0.279], [-0.107, 11.41, 0.257], [-0.279, 0.257, 11.52]], "sites_fractional": [["O", 0.3545, 0.4493, 0.4422], ["Ta", 0.7684, 0.6519, 0.7943], ["Ta", 0.2211, 0.159, 0.4466], ["Ta", 0.8071, 0.355, 0.2278], ["O", 0.7378, 0.6899, 0.1179], ["O", 0.2274, 0.3723, 0.2157], ["O", 0.478, 0.0912, 0.7697], ["Ta", 0.571, 0.0185, 0.09], ["Ta", 0.4729, 0.2119, 0.8891], ["O", 0.9031, 0.0886, 0.944], ["O", 0.4078, 0.5678, 0.6514], ["N", 0.4635, 0.8697, 0.6562], ["Ta", 0.0558, 0.5715, 0.9354], ["Ta", 0.9399, 0.7895, 0.4002], ["O", 0.9256, 0.9905, 0.7448], ["O", 0.8039, 0.8022, 0.8628], ["O", 0.7476, 0.7704, 0.3552], ["O", 0.1693, 0.4669, 0.9997], ["Ta", 0.0024, 0.5931, 0.6149], ["O", 0.7014, 0.9786, 0.9939], ["Ta", 0.0654, 0.3638, 0.2841], ["Al", 0.7567, 0.5709, 0.0285], ["O", 0.0362, 0.4949, 0.78], ["O", 0.1228, 0.6982, 0.8625], ["N", 0.2674, 0.7369, 0.2063], ["O", 0.1618, 0.5382, 0.5926], ["O", 0.3253, 0.7945, 0.96], ["O", 0.438, 0.4073, 0.2006], ["O", 0.2246, 0.9887, 0.4309], ["Ta", 0.2086, 0.2202, 0.7167], ["N", 0.9228, 0.3973, 0.3643], ["O", 0.6498, 0.9468, 0.2402], ["Ta", 0.5341, 0.0165, 0.3584], ["N", 0.3118, 0.7769, 0.5072], ["O", 0.1226, 0.5288, 0.3154], ["N", 0.5519, 0.3225, 0.7938], ["N", 0.7834, 0.1933, 0.2687], ["Ta", 0.6994, 0.8015, 0.5082], ["O", 0.6819, 0.4261, 0.5511], ["O", 0.0478, 0.7272, 0.5214], ["N", 0.2393, 0.9963, 0.1714], ["O", 0.8608, 0.6258, 0.4901], ["Ta", 0.6683, 0.3225, 0.6854], ["O", 0.1568, 0.9479, 0.9316], ["O", 0.7123, 0.4561, 0.3218], ["O", 0.228, 0.0891, 0.6159], ["Ta", 0.9199, 0.1129, 0.326], ["O", 0.3419, 0.2216, 0.3661], ["O", 0.2851, 0.1565, 0.851], ["Al", 0.2085, 0.8262, 0.8626], ["O", 0.2154, 0.2949, 0.5477], ["N", 0.7055, 0.9989, 0.7298], ["Ta", 0.3938, 0.7293, 0.0968], ["N", 0.4317, 0.9007, 0.3225], ["O", 0.3017, 0.3594, 0.732], ["O", 0.4137, 0.049, 0.0091], ["O", 0.0595, 0.6499, 0.0833], ["N", 0.6547, 0.9629, 0.5011], ["O", 0.0558, 0.2521, 0.7391], ["Ta", 0.8076, 0.4729, 0.4558], ["N", 0.0817, 0.2016, 0.358], ["O", 0.9397, 0.3282, 0.928], ["O", 0.1434, 0.1852, 0.0218], ["O", 0.7475, 0.4307, 0.0904], ["O", 0.6649, 0.603, 0.9044], ["Ta", 0.9847, 0.1935, 0.0387], ["Ta", 0.637, 0.7687, 0.2044], ["Ta", 0.3267, 0.4258, 0.0759], ["Ta", 0.8344, 0.004, 0.6075], ["N", 0.5252, 0.8473, 0.0864], ["O", 0.8942, 0.1131, 0.4968], ["Ta", 0.2645, 0.8868, 0.294], ["O", 0.5532, 0.7134, 0.4644], ["O", 0.6765, 0.708, 0.6618], ["Ta", 0.8031, 0.9671, 0.8682], ["O", 0.6079, 0.1934, 0.6015], ["Ta", 0.2975, 0.4584, 0.5911], ["O", 0.2295, 0.8686, 0.7183], ["O", 0.9301, 0.4371, 0.5927], ["Ta", 0.2464, 0.0519, 0.0152], ["O", 0.9401, 0.6805, 0.2807], ["O", 0.5929, 0.1705, 0.9947], ["Ta", 0.3072, 0.9197, 0.5889], ["N", 0.9678, 0.3308, 0.1554], ["O", 0.5164, 0.6641, 0.2213], ["O", 0.7851, 0.4615, 0.7623], ["O", 0.8106, 0.2405, 0.7238], ["O", 0.5198, 0.1136, 0.2212], ["O", 0.1009, 0.8175, 0.325], ["Ta", 0.103, 0.6713, 0.2363], ["O", 0.386, 0.5751, 0.0353], ["O", 0.9746, 0.0927, 0.1703], ["O", 0.4406, 0.0496, 0.506], ["Ta", 0.4488, 0.7193, 0.5813], ["Ta", 0.9235, 0.3597, 0.7699], ["Al", 0.356, 0.369, 0.3172], ["N", 0.859, 0.8538, 0.5487], ["O", 0.3816, 0.3151, 0.9823], ["O", 0.9188, 0.6709, 0.7182], ["O", 0.9163, 0.9464, 0.3398], ["O", 0.8861, 0.584, 0.9431], ["Ta", 0.5544, 0.0329, 0.6463]]}, "run_times": ["r²SCAN and HSE06 on the channel's crystal in our DFT code (8 atoms): 26 s on 16 vCPUs (Intel Xeon).", "melt, quench and vibrations of the glass with PET-MAD, 6 runs (102 atoms): 2,300 to 2,448 s each on 4 vCPUs (AMD EPYC).", "r²SCAN relaxation of the glass in our DFT code, 6 runs (102 atoms): 252 to 1,337 s each on 16 vCPUs (AMD EPYC, Intel Xeon).", "levels of the glass in our DFT code, once with HSE06 and twice with dielectric-dependent PBE0, 6 runs (102 atoms): 304 to 1,390 s each on 16 vCPUs (AMD EPYC, Intel Xeon).", "melt and quench of the insulator on the channel with PET-MAD, 10 runs (220 atoms): 478 to 1,344 s each on 16 vCPUs (AMD EPYC, Intel Xeon).", "r²SCAN relaxation of the stack in our DFT code, 10 runs (220 atoms): 142 to 582 s each on 16 vCPUs (AMD EPYC, Intel Xeon)."]}